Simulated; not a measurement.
{"formula": "NpTe2I2", "space_group": "C2/m", "property": "magnetic ordering temperature, exchange couplings and magnons", "method": {"name": "r²SCAN+rVV10 fit to collinear orders' energies, with a classical Monte Carlo", "program": "The DFT code and UppASD 6.0.2", "known_error": "Our tests had too few crystals with such spins to give its error."}, "notes": ["The couplings are from the energies of collinear orders, with the relaxed crystal held. 20 runs were made, in cells of up to 20 atoms. The k-meshes have 24 to 48 points.", "The Curie–Weiss temperature is much rougher than an ordering temperature, and can have the wrong sign where couplings compete.", "With the same couplings, quantum spins S would have mean-field and Curie–Weiss temperatures (S + 1)/S times as large as these classical ones.", "The remaining notes are on the crystal's structure and ground state.", "A partly filled 5f shell has several states in r²SCAN, and a calculation can end in one that is up to 0.1 eV per atom above the lowest, with another gap and another ranking of the magnetic orders.", "The ground state's moments on neptunium are the spins alone, without the orbital moments that spin–orbit coupling brings. The real moments on neptunium, and their order, may be quite different, or they may vanish.", "r²SCAN puts the filled 5f levels of neptunium too high and the empty ones too low, so the real gap may be much wider than r²SCAN's, as it was by 1.5 to 2 eV in our tests of three dioxides.", "The ground state's band edges weren't searched for again with spin–orbit coupling, so its gap with that may be too wide. The ground state's two gaps alone don't show whether spin–orbit coupling has inverted the bands.", "r²SCAN+rVV10 can choose the wrong magnetic order, or give one to a crystal that really has none."], "caution": "Some of these results are doubtful; see the notes after them.", "values": {"neel_temperature_K": null}, "structure": {"cell": {"a": 7.722, "b": 14.497, "c": 7.709, "beta": 111.38}, "sites": [["Np", "4g", 0, 0.1528, 0], ["Te", "4i", 0.1249, 0, 0.3248], ["Te", "4i", 0.3212, 0, 0.1012], ["I", "8j", 0.2757, 0.2927, 0.2588]], "relaxed_in": "r²SCAN+rVV10", "starting_structure": "a calculated one from the Alexandria database"}, "ground_state": {"method": "r²SCAN+rVV10", "program": "dft", "energy_above_hull_meV_per_atom": 86, "magnetic_order": "antiferromagnetic"}, "notes_on_the_results": {"notes": ["The fit is too poor for any of the figures below to be given as a value. Such a misfit comes from couplings of more than two spins, from orbitals that are filled differently in different orders, or from longer couplings than could be fitted.", "They are fitted to E = −Σ J e·e over pairs of unit vectors, so a positive J favours parallel spins. There are 7 couplings, out to 8.7 Å, which take in those of longer bonds. Of the couplings, 4 are too small to tell from none, and taken as none. The fit misses the energies by 13 meV per spin, where those energies span 85 meV per spin. The spins are Np 3.4 μB, by the orders' net moments. Spin–orbit coupling is left out, and the functional describes the f moments of Np badly, so what follows may be far from the truth.", "The chief couplings in meV, each with the first atom's number of such neighbours and how their spins lie: Np–Np −38.6 (1 at 4.43 Å, opposed), +27.4 (2 at 4.78 Å, parallel), −6.2 (4 at 8.21 Å, opposed).", "All of one atom's couplings add up to: Np +118 meV. In such a sum each counts as positive where it favours this order. In the model, parallel spins lie 63 meV per spin above this order, with the structure held.", "In the model this order is stable against every small turn, so no spiral, canting or other order lies lower.", "In a classical Monte Carlo (UppASD) it orders at 193 K, against 457 K in mean field. In one direction its order has next to no stiffness, since its layers or chains are hardly coupled or since couplings cancel, and a lone layer or chain of such spins never quite orders. So the Monte Carlo's figure is only an estimate: the temperature at which the order spreads across the finite sample that was simulated, or across one of its layers. Whether and where the real crystal orders would depend on its anisotropy and on quantum fluctuations, which are left out. The Curie–Weiss temperature is −33 K for these classical spins.", "Magnons, by UppASD's linear spin-wave theory without anisotropy: their band is 102 meV wide, and long waves travel at 35 km/s in the fastest direction. The long waves' speed in the slowest direction couldn't be settled."]}, "run_times": {"this_property": ["r²SCAN+rVV10 single point, 20 runs (spin-polarised): from 44 s (10 atoms, 48 k-points) to 44 min (20 atoms, 32 k-points) on 16 vCPUs, summing to 2.6 h.", "r²SCAN+rVV10 single point, with its SCF unconverged (20 atoms, 32 k-points, spin-polarised): 7.0 min on 16 vCPUs (AMD EPYC).", "UppASD, classical Heisenberg Monte Carlo temperature scan with the model's ground state and spin waves (4 spins and 14 couplings per cell, supercells of some thousands of spins): 47 s on 16 vCPUs (AMD EPYC).", "Together these used 44 vCPU-hours."]}}